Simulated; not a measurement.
{"series": "Loss of tBu from MH(tBu) as a radical, in the gas", "what_changes": "the central atom, M", "about": "These values are gathered from the members' own records, and the series may have further members that aren't given here. A pair of members is compared in the methods that have both. The methods disagree on it if two put it in opposite orders, each by more than any stated margin, and it's otherwise too close to tell if one is within that margin. Signs are counted likewise. A percentage is null where the mean size is within the margin. Agreement between methods doesn't show that they're right.", "quantities": [{"quantity": "the reaction's enthalpy at 298 K, in kJ/mol", "methods_and_checks": ["Single points, in Gaussian bases, on PBE0-D3(BJ) structures, with shared vibrational and spin–orbit terms. CCSD(T) is in a triple-zeta basis, with MP2's correction to quadruple zeta. A member may never have been made. The check that follows covers only the members that are marked as within it. On 36 measured main-group bond enthalpies (nearly all to H, halogens or alkyls, and none of them to Ga or In), ωB97M-V is off by a mean of 10 kJ/mol (3.1%), and passes the marks that were set beforehand."], "members": [{"member": "ZnH(tBu)", "note": "Bonds like this one missed the check: ωB97M-V puts the first bonds of ZnEt2, CdMe2 and HgMe2 15 to 26% over their measured values, and CCSD(T) is high too.", "ωB97M-V": 248.0, "PBE0-D3(BJ)": 229.7, "r²SCAN-D4": 221.9, "ωB97M(2)": 259.0, "CCSD(T)": 272.7}, {"member": "SeH(tBu)", "note": "It's within the check.", "ωB97M-V": 245.6, "PBE0-D3(BJ)": 239.6, "r²SCAN-D4": 227.2, "ωB97M(2)": 260.6, "CCSD(T)": 257.9}, {"member": "TeH(tBu)", "note": "It's within the check. TeH has a degenerate ground state, whose spin–orbit lowering (about 22 kJ/mol to first order) is treated only roughly, and may be missed in part or wholly. Every method shares that error.", "ωB97M-V": 192.2, "PBE0-D3(BJ)": 187.6, "r²SCAN-D4": 172.6, "ωB97M(2)": 207.7, "CCSD(T)": 207.0}], "agreement": {"margin": 4.0, "all methods": {"on_each_member's_sign": {"agree": 3, "disagree": 0}, "on_each_pair's_order": {"agree": 2, "disagree": 1}}, "PBE0-D3(BJ) against ωB97M-V": {"on_each_member's_sign": {"agree": 3, "disagree": 0}, "on_each_pair's_order": {"agree": 2, "disagree": 0, "too_close_to_tell": 1}, "mean_difference": -9.63, "mean_absolute_difference_as_percent_of_the_mean_size": 4.2, "mean_absolute_difference_in_changes_between_members_as_percent_of_their_mean_size": 24.6}, "r²SCAN-D4 against ωB97M-V": {"on_each_member's_sign": {"agree": 3, "disagree": 0}, "on_each_pair's_order": {"agree": 2, "disagree": 0, "too_close_to_tell": 1}, "mean_difference": -21.4, "mean_absolute_difference_as_percent_of_the_mean_size": 9.3, "mean_absolute_difference_in_changes_between_members_as_percent_of_their_mean_size": 13.8}, "ωB97M(2) against ωB97M-V": {"on_each_member's_sign": {"agree": 3, "disagree": 0}, "on_each_pair's_order": {"agree": 2, "disagree": 0, "too_close_to_tell": 1}, "mean_difference": 13.8, "mean_absolute_difference_as_percent_of_the_mean_size": 6.1, "mean_absolute_difference_in_changes_between_members_as_percent_of_their_mean_size": 8.1}, "CCSD(T) against ωB97M-V": {"on_each_member's_sign": {"agree": 3, "disagree": 0}, "on_each_pair's_order": {"agree": 2, "disagree": 0, "too_close_to_tell": 1}, "mean_difference": 17.3, "mean_absolute_difference_as_percent_of_the_mean_size": 7.6, "mean_absolute_difference_in_changes_between_members_as_percent_of_their_mean_size": 22.2}}}, {"quantity": "the length of the bond that breaks, in Å", "methods_and_checks": ["Relaxed in PBE0-D3(BJ), in the DFT code. On 33 measured gas-phase bond lengths, PBE0-D3(BJ) is off by a mean of 0.009 Å (0.5%), and passes the marks that were set beforehand."], "members": [{"member": "ZnH(tBu)", "PBE0-D3(BJ)": 1.963}, {"member": "SeH(tBu)", "PBE0-D3(BJ)": 1.985}, {"member": "TeH(tBu)", "PBE0-D3(BJ)": 2.189}]}]}